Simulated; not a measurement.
{"formula": "Ba3GeO", "space_group": "Imma", "property": "effective masses", "method": {"name": "r²SCAN+rVV10 without spin–orbit coupling or phonons, as the bare bands' conductivity masses, averaged over each edge's carriers at 300 K", "program": "The DFT code and BoltzTraP2 26.3.1", "known_error": "In our tests against HSE06 with spin–orbit coupling, r²SCAN's mean masses were 8% off for the electrons of 12 semiconductors and 13% off for the holes of nine, which were mostly too light."}, "notes": ["A carrier's mass is the harmonic mean over directions.", "The distance to the next band is the least at one k-point, among the states within 0.1 eV of the edge."], "caution": "The crystal's structure or ground state is in some doubt; see the notes after the results.", "structure": {"cell": {"a": 7.532, "b": 10.717, "c": 7.544}, "sites": [["Ba", "4e", 0, 0.25, 0.0784], ["Ba", "8g", 0.25, 0.5405, 0.25], ["Ge", "4e", 0, 0.25, 0.5109], ["O", "4a", 0, 0, 0]], "relaxed_in": "r²SCAN+rVV10", "starting_structure": "a calculated one from the Alexandria database"}, "values": {"electron_mass_mₑ": 0.35, "electron_masses_by_direction_mₑ": {"along b": 0.23, "along a": 0.44, "along c": 0.55}, "electron_density_of_states_mass_mₑ": 0.33, "effective_density_of_conduction_states_at_300_K_per_cm3": 4.8e+18, "conduction_bottom_at": "Γ", "distance_to_the_next_conduction_band_eV": 0.02, "hole_mass_mₑ": 0.26, "hole_masses_by_direction_mₑ": {"along c": 0.13, "along a": 0.41, "along b": 0.87}, "hole_density_of_states_mass_mₑ": 0.35, "effective_density_of_valence_states_at_300_K_per_cm3": 5.2e+18, "valence_top_at": "Γ", "distance_to_the_next_valence_band_eV": 0.06}, "ground_state": {"method": "r²SCAN+rVV10", "program": "dft", "energy_above_hull_meV_per_atom": 0, "magnetic_order": "none"}, "notes_on_the_results": {"notes": ["The remaining notes are on the crystal's structure and ground state.", "In r²SCAN+rVV10, a gap as narrow as this crystal's is often half the real one, or less."]}, "run_times": {"this_property": ["r²SCAN+rVV10 single point with band energies, 6 runs (10 atoms, 72 k-points): from 7 s (bands at 40 k-points) to 15 s (bands at 320 k-points) on 16 vCPUs (AMD EPYC), summing to 72 s.", "BoltzTraP2, band interpolation and Boltzmann transport (10 atoms, 8 bands, 529 irreducible k-points): 22 s on 4 vCPUs (AMD EPYC).", "Together these used 21 vCPU-minutes."]}}